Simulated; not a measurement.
{"formula": "AgTeSe", "space_group": "R3m", "property": "relaxed structure and formation energy", "method": {"name": "r²SCAN+rVV10", "program": "dft"}, "notes": ["A learned potential took the relaxation's first steps, and DFT finished it. No distortion of lower symmetry was looked for, except any that an order of spins or orbitals brings, so the crystal may be unstable against one.", "The values with spin–orbit coupling rest on a further run, with no atom moved. All the others leave it out.", "The hull is built from a list of measured and predicted phases of these elements, in the same method. Most of those were relaxed by a learned potential and then loosely by DFT, which in a few left the potential's cell as it was.", "In our tests the cohesive energies of 22 transition metals missed by 0.4 eV per atom on average, and a compound carries its elements' errors in proportion.", "The states at the Fermi level are averaged over about 0.1 eV.", "The formation energy is relative to fcc Ag, trigonal Te and trigonal Se.", "Our list of phases has no other structure of this formula, so none was compared."], "values": {"formation_energy_eV_per_atom": -0.025, "energy_above_hull_meV_per_atom": 47, "cohesive_energy_eV_per_atom": 2.82, "band_gap_eV": 0.0, "states_at_fermi_level_per_eV_per_atom": 0.45, "unenhanced_sommerfeld_coefficient_mJ_per_K2_per_mol_of_atoms": 1.07, "density_g_per_cm3": 6.38, "volume_Å3_per_atom": 27.3, "magnetic_order": "none", "formation_energy_with_spin_orbit_eV_per_atom": -0.025, "band_gap_with_spin_orbit_eV": 0.0, "states_at_fermi_level_with_spin_orbit_per_eV_per_atom": 0.45, "dimensions_of_bonding": 3, "is_polar": true, "nearest_neighbours_Å": {"Te–Se": 2.51, "Ag–Se": 2.74}, "neighbours": {"Ag": "3 Se at 2.74 Å and 3 Te at 2.88 Å [AgSe₃Te₃ octahedron, angles 83 to 100°]", "Te": "1 Se at 2.51 Å and 3 Ag at 2.88 Å", "Se": "1 Te at 2.51 Å and 3 Ag at 2.74 Å"}, "lowest_mixture_of_other_formulas": [{"formula": "Ag2Se", "space_group": "P2_12_12_1", "share_of_atoms": 0.5, "formation_energy_eV_per_atom": -0.125, "structure_is_from": "the Materials Project"}, {"formula": "Te2Se", "space_group": "C2", "share_of_atoms": 0.5, "formation_energy_eV_per_atom": -0.019, "structure_is_from": "our own calculations"}], "energy_above_that_mixture_meV_per_atom": 47}, "structure": {"cell": {"a": 4.213, "c": 15.979}, "sites": [["Ag", "3a", 0, 0, 0], ["Te", "3a", 0, 0, 0.4301], ["Se", "3a", 0, 0, 0.5871]], "relaxed_in": "r²SCAN+rVV10", "before_relaxation": {"source": "a calculated one from the Alexandria database", "space_group": "R3m", "cell": {"a": 4.328, "c": 15.892}, "sites": [["Ag", "3a", 0, 0, 0], ["Te", "3a", 0, 0, 0.4272], ["Se", "3a", 0, 0, 0.5872]]}}, "notes_on_the_results": {"notes": ["Through its 3 Se, Ag shares corners with 6 Ag (Ag–Se–Ag 100°). That count leaves out Te.", "The relaxed crystal is itself among the listed phases, one from Alexandria.", "No lower state came from starting with parallel spins."], "on_the_method": {"known_error": "On compounds with a large volume per atom in our tests, it missed measured formation enthalpies by 0.06 eV per atom and volumes by 1.7% on average. Its competing phases and elements may have used any of our builds. Put on one zero, their energies agreed within 0.13 meV per atom in nine of ten, but about one magnetic run in fifty ended in another state."}}, "run_times": {"relaxation_and_ground_state": ["The learned potential PET-MAD, first guess at the structure, which DFT may not use (3 atoms): 17 s on 4 vCPUs (AMD EPYC).", "r²SCAN+rVV10 single point, 4 runs (3 atoms): from 7 s (128 k-points, spin-polarised) to 18 s (500 k-points, spin-polarised, light settings) on 4 vCPUs (Intel Xeon), summing to 48 s.", "r²SCAN+rVV10 relaxation (3 atoms, 675 k-points, 6 steps): 23 s on 4 vCPUs (Intel Xeon).", "r²SCAN+rVV10 relaxation (3 atoms, 2,560 k-points, 6 steps): 19 s on 16 vCPUs (AMD EPYC).", "r²SCAN+rVV10 single point with band energies (3 atoms, 675 k-points, bands at 264 k-points): 19 s on 4 vCPUs (Intel Xeon).", "r²SCAN+rVV10 single point with density of states (3 atoms, 1,960 k-points): 48 s on 4 vCPUs (Intel Xeon).", "r²SCAN+rVV10+SOC single point with density of states (3 atoms, 1,960 k-points): 29 s on 16 vCPUs (AMD EPYC).", "Together these used 23 vCPU-minutes."]}}